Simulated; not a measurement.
{"material": "amorphous Ge₃₄Te₃₉Se₂₇", "family": "selector and phase-change alloys", "design": {"base": "Ge", "second": "Te", "second_percent": 39, "third": "Se", "third_percent": 27, "fourth": null, "fourth_percent": 0}, "nominal_atomic_percent": {"Ge": 34.0, "Se": 27.0, "Te": 39.0}, "method": "One cell of this glass, which learned potentials quenched from the melt and DFT then relaxed. One cell's values scatter about the glass's. The melts were cooled under a load, which was chosen to bring six trial glasses near their measured densities. So fast a quench leaves more disorder than a real glass has, and the composition may really crystallise or unmix. VASP then calculated the cells in r²SCAN+rVV10 at one k-point, without spin. A cell counts as relaxed if no force is over 0.15 eV/Å. A learned potential proposes how the ions follow a strain or a field, and directions in which it slides are pinned. That can leave one cell's modulus a fifth too high. The moduli are Voigt's averages, an upper bound. Neighbours are counted within 0.4 Å of the sum of their covalent radii but not across four-membered rings, and their means are over the atoms. The mean bond length averages each kind of bond's median. The formation energy is from the elements' crystals and molecules, whose runs had their own cutoff and k-meshes, with no correction. The electrons' responses are plain r²SCAN's. The spectrum is of independent electrons on a finer mesh, with the empty bands raised by HSE06's shift. Tauc's line is fitted where α is 100,000 to 400,000 per cm. The index is at 1550 nm, from that spectrum alone. The index leaves out the defects' absorption, below the Tauc gap or under 0.25 eV in r²SCAN. A nearly gapless cell's index can be a fifth from the others'.", "check_against_measurements": {"summary": "Against measurements on chalcogenide films and glasses, this method's mean error, and its root-mean-square error in a change, were: density 3% low and 4% (32 cases, and 1 with no value); Young's modulus 14% low and 20% (32 cases); index 7% high and 11% (18 cases); dielectric constant κ 4% high and 24% (8 cases, and 2 with no value); Tauc gap 22% low and 29% (27 cases). Over amorphous materials of all sorts, they were 1% high and 2% for 50 bond lengths, and 1% high and 13% for 53 coordination numbers. Between like materials the Tauc gap did no better than predicting no change. There were too few cases to judge dielectric constant κ. No formation energy or thermal conductivity was compared.", "properties": {"density": {"bar": "met", "least_change_taken_as_resolved": "10%"}, "Young's modulus": {"bar": "missed, with an error in a change of 20%, against a bar of 13% and 44% for predicting no change", "least_change_taken_as_resolved": "22%"}, "refractive index": {"bar": "missed, with an error in a change of 11%, against a bar of 3.5% and 22% for predicting no change", "least_change_taken_as_resolved": "13%"}, "mean bond length": {"bar": "missed, with an error in a change of 2.7% among films, against a bar of 2% and 22% for predicting no change", "least_change_taken_as_resolved": "4%"}, "mean coordination number": {"bar": "missed, with an error in a change of 13% (15% among films), against a bar of 10% and 69% for predicting no change", "least_change_taken_as_resolved": "17%"}}, "failed": {"Tauc gap, between like materials": "an error in a change of 29%, against a bar of 9% and 24% for predicting no change"}}, "atoms_in_the_cell": {"Ge": 34, "Se": 27, "Te": 39}, "density_g_per_cm3": 4.965, "youngs_modulus_gpa": 22.969, "mean_coordination": 2.74, "mean_bond_length_angstrom": 2.569, "formation_energy_ev_per_atom": -0.038, "static_dielectric_constant": 23.992, "refractive_index": 4.052, "tauc_gap_ev": 0.422, "bulk_modulus_gpa": 17.515, "shear_modulus_gpa": 8.962, "electronic_dielectric_constant": 13.969, "hse06_gap_between_levels_at_gamma_ev": 0.6, "failures": [], "structure_from_the_learned_potential": {"cubic_cell_side_angstrom": 14.691, "positions_angstrom": {"Ge": [[11.851, 6.922, 2.76], [7.915, 11.649, 2.806], [11.042, 1.842, 8.262], [7.659, 6.504, 1.799], [5.581, 12.549, 13.263], [10.431, 1.81, 5.095], [4.731, 3.53, 11.555], [3.584, 4.457, 5.191], [0.904, 3.036, 3.741], [14.187, 9.29, 9.294], [12.97, 3.77, 10.822], [1.172, 6.792, 7.251], [13.064, 0.909, 2.511], [1.961, 10.448, 5.975], [1.56, 14.402, 2.304], [6.463, 4.528, 13.061], [12.482, 12.525, 0.126], [14.114, 8.115, 14.292], [14.454, 0.31, 11.568], [13.443, 8.336, 5.385], [5.799, 13.306, 1.864], [0.507, 12.885, 9.004], [9.273, 3.286, 11.105], [12.506, 10.458, 11.871], [0.227, 11.175, 12.256], [11.703, 11.304, 2.563], [4.492, 1.121, 4.036], [4.459, 6.442, 8.374], [4.662, 11.627, 4.894], [7.365, 4.855, 6.257], [1.712, 5.216, 12.623], [4.565, 9.618, 1.393], [8.382, 6.405, 9.784], [4.407, 6.947, 14.471]], "Se": [[11.856, 10.079, 9.639], [1.225, 9.576, 13.706], [2.711, 3.04, 12.906], [5.346, 4.844, 0.466], [12.365, 2.65, 3.957], [6.197, 7.703, 9.365], [13.195, 13.561, 10.141], [6.014, 8.709, 14.43], [7.597, 4.044, 9.601], [13.553, 7.344, 7.787], [12.309, 8.244, 12.79], [2.553, 7.824, 8.882], [5.103, 2.696, 5.72], [4.379, 14.613, 12.868], [9.983, 1.18, 10.287], [13.209, 2.703, 8.718], [10.057, 3.488, 6.79], [11.615, 5.124, 1.351], [0.299, 1.886, 1.432], [11.076, 12.065, 12.856], [2.845, 4.397, 2.974], [12.762, 6.103, 4.754], [10.954, 5.0, 11.227], [2.953, 7.838, 1.45], [4.04, 10.834, 7.082], [3.532, 6.745, 12.253], [2.149, 0.822, 4.502]], "Te": [[1.434, 4.242, 6.761], [8.191, 2.598, 13.408], [6.018, 10.911, 11.275], [9.476, 8.02, 3.376], [11.397, 10.477, 5.284], [11.077, 14.509, 6.649], [4.891, 1.191, 1.504], [7.529, 6.772, 12.442], [13.489, 8.915, 2.075], [8.765, 11.369, 5.46], [7.146, 13.447, 8.153], [8.451, 4.636, 3.759], [9.143, 6.981, 6.733], [3.705, 11.912, 0.338], [10.028, 13.648, 3.002], [8.411, 1.814, 3.421], [3.843, 3.998, 9.144], [2.346, 11.672, 3.676], [13.182, 2.157, 12.853], [7.695, 13.199, 14.549], [7.491, 9.16, 7.119], [5.053, 6.574, 5.758], [1.603, 8.002, 4.977], [5.931, 1.039, 11.178], [11.208, 0.219, 0.701], [9.497, 9.959, 1.346], [8.168, 12.398, 10.535], [13.983, 13.441, 3.566], [0.23, 13.445, 13.694], [0.169, 5.554, 10.545], [5.923, 9.645, 3.645], [4.716, 14.482, 8.955], [9.574, 6.088, 14.608], [14.364, 11.164, 7.18], [2.19, 11.705, 10.606], [6.053, 13.873, 5.011], [1.357, 0.239, 7.733], [1.792, 1.432, 10.23], [0.245, 5.642, 0.029]]}}, "structure_relaxed_by_dft": {"cubic_cell_side_angstrom": 14.742, "positions_angstrom": {"Ge": [[12.027, 7.088, 2.614], [8.03, 11.814, 3.088], [11.252, 2.061, 8.211], [7.684, 6.577, 1.752], [5.601, 12.503, 13.307], [10.502, 1.923, 5.081], [4.772, 3.395, 11.57], [3.586, 4.457, 5.101], [0.86, 2.88, 3.771], [14.273, 9.343, 9.38], [13.172, 3.833, 10.895], [1.325, 6.842, 7.324], [12.948, 0.995, 2.326], [1.789, 10.634, 6.053], [1.479, 14.397, 2.322], [6.493, 4.53, 13.01], [12.141, 12.672, 0.194], [14.201, 7.992, 14.292], [14.56, 0.302, 11.917], [13.46, 8.177, 5.571], [5.794, 13.203, 1.838], [0.438, 13.033, 9.216], [9.414, 3.506, 10.976], [12.521, 10.398, 11.988], [0.142, 11.12, 12.463], [11.757, 11.526, 2.541], [4.439, 1.04, 4.075], [4.713, 6.334, 8.355], [4.535, 11.783, 4.888], [7.227, 4.904, 6.089], [1.86, 5.235, 12.766], [4.516, 9.627, 1.527], [8.422, 6.685, 9.657], [4.508, 6.917, 14.6]], "Se": [[11.927, 10.095, 9.715], [1.282, 9.322, 13.503], [2.82, 2.999, 13.039], [5.497, 4.823, 0.473], [12.242, 2.805, 3.686], [6.177, 7.843, 9.499], [13.211, 13.693, 10.342], [6.104, 8.696, 14.717], [7.625, 4.291, 9.618], [13.737, 7.276, 7.913], [12.38, 8.146, 12.784], [2.772, 7.83, 8.862], [5.043, 2.668, 5.714], [4.463, 14.642, 12.979], [10.007, 1.384, 10.117], [13.412, 2.924, 8.694], [10.204, 3.65, 6.722], [11.909, 5.447, 1.017], [0.281, 1.901, 1.43], [10.967, 11.94, 12.918], [2.797, 4.192, 2.912], [12.944, 6.08, 4.575], [11.125, 5.168, 10.97], [3.004, 7.757, 1.516], [3.859, 11.122, 7.113], [3.746, 6.718, 12.353], [2.124, 0.651, 4.568]], "Te": [[1.485, 4.301, 6.749], [8.429, 2.786, 13.328], [5.881, 10.7, 11.395], [9.61, 8.085, 3.261], [11.628, 10.051, 5.512], [11.278, 14.734, 6.644], [4.829, 1.034, 1.534], [7.459, 6.88, 12.517], [13.587, 9.106, 1.862], [9.035, 11.449, 5.583], [7.081, 13.17, 8.183], [8.47, 4.552, 3.652], [8.897, 7.086, 6.687], [3.658, 11.826, 0.287], [10.174, 13.587, 3.473], [8.419, 1.709, 3.502], [3.674, 3.745, 9.252], [2.178, 11.648, 3.642], [12.87, 2.158, 12.882], [7.721, 13.161, 14.614], [7.449, 9.438, 6.917], [5.05, 6.584, 5.461], [1.543, 8.17, 5.065], [6.114, 0.912, 11.317], [11.276, 0.448, 0.394], [9.452, 10.143, 1.387], [8.115, 11.891, 10.446], [13.88, 13.647, 3.567], [14.649, 13.204, 14.108], [0.381, 5.605, 10.641], [5.848, 9.757, 3.799], [4.799, 14.498, 9.108], [9.482, 6.337, 14.475], [14.271, 11.325, 7.341], [2.077, 11.858, 10.878], [6.083, 13.932, 5.06], [1.465, 0.248, 7.901], [1.951, 1.537, 10.369], [0.161, 5.497, 0.009]]}}, "run_times": ["melt and quench on a learned NEP in LAMMPS, and an anneal on PET-MAD-S 1.6, 6 runs (100 atoms): 1,105 to 1,145 s each on 4 vCPUs (AMD EPYC).", "r²SCAN+rVV10 relaxation in VASP, 6 runs (100 atoms): 768 to 1,789 s each on 16 vCPUs (AMD EPYC).", "r²SCAN response to a field in VASP, 3 runs (100 atoms): 3,252 to 7,181 s each on 16 vCPUs (AMD EPYC).", "r²SCAN+rVV10 force constants in VASP, 3 runs (100 atoms): 691 to 853 s each on 16 vCPUs (AMD EPYC).", "r²SCAN+rVV10 elastic constants in VASP, 6 runs (100 atoms): 1,139 to 1,804 s each on 16 vCPUs (AMD EPYC).", "HSE06 levels in VASP, 4 runs (100 atoms): 159 to 401 s each on 16 vCPUs (AMD EPYC).", "r²SCAN optical spectrum in VASP, 4 runs (100 atoms): 751 to 895 s each on 16 vCPUs (AMD EPYC).", "r²SCAN response to a field in VASP, with no result: 8,760 s on 16 vCPUs (AMD EPYC)."]}